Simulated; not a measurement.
{"series": "A molecule breaks one of a surface atom's bonds (the etchant: F₂; the proton's relay: none; the surface: Si(100)-(2×1), with one F on each dimer atom; the site: 1; the bond: to *Si (a back bond); the atom's end groups: F; the atom's bonds to the solid: 3)", "what_changes": "the reacting element", "about": "These values are gathered from the members' own records, and the series may have further members that aren't given here. A pair of members is compared in the methods that have both. The methods disagree on it if two put it in opposite orders, each by more than any stated margin, and it's otherwise too close to tell if one is within that margin. Signs are counted likewise. A percentage is null where the mean size is within the margin. Agreement between methods doesn't show that they're right.", "quantities": [{"quantity": "the reaction energy, in eV", "methods_and_checks": ["Plane-wave PAW DFT on slabs in VASP 6.6.1, with no zero-point terms. A learned potential proposed the structures, r²SCAN+rVV10 converged them, and any other method is a single point on those. Where 17 saddles from the same search were set against experiments, mostly for small molecules on silicon and metals, r²SCAN+rVV10's energy from the gas was off by 0.38 eV on average (70% of their mean size), and too low in 16. Against seven measured activation energies of eliminations from silanes, halodisilanes and germanes in the gas, r²SCAN+rVV10 with zero-point terms was off by 0.18 eV on average (8%), and missed our mark on the changes between like reactions (0.28 eV off, or about 100% of their mean size). On those molecules ωB97M-V (7%) and CCSD(T) (5%) met our marks. The highest step of one atom's removal didn't predict the measured activation energies of eight whole etches of Si and SiO₂, and missed our mark. Three of those, all by halogens or their atoms, had a stage for which no path to a stable product was found, and the other five were off by 0.8 eV on average (about 80%). These checks, and any counts of repeated searches, are from calculations in our DFT code, another code. The quickest 26 of 28 steps that were searched afresh in both codes had the same sort of outcome, though in one a search found only a part of the path. Their r²SCAN+rVV10 barriers and other energies differed by a mean 0.018 eV (under 2%), and by at most 0.05 eV but for two reaction energies (0.13 and 0.28 eV), whose searches probably found different products. The other 2 weren't compared. RPBE has no dispersion term, so can put a state that dispersion binds, as it does a large adsorbed molecule, far too high. The methods' agreement is therefore also counted without it."], "members": [{"member": "C", "note": "Its own record lists a doubt. A search for the etchant's first reaction there has a record of its own.", "r²SCAN+rVV10": -5.57, "HSE06-D3(BJ)": -5.33, "rev-vdW-DF2": -5.2, "RPBE": -4.51}, {"member": "Sn", "note": "Its own record lists a doubt. A search for the etchant's first reaction there has a record of its own.", "r²SCAN+rVV10": -6.51, "HSE06-D3(BJ)": -6.1, "rev-vdW-DF2": -6.13, "RPBE": -5.49}], "agreement": {"margin": 0.03, "all methods but RPBE": {"on_each_member's_sign": {"agree": 2, "disagree": 0}, "on_each_pair's_order": {"agree": 1, "disagree": 0}}, "all methods": {"on_each_member's_sign": {"agree": 2, "disagree": 0}, "on_each_pair's_order": {"agree": 1, "disagree": 0}}, "HSE06-D3(BJ) against r²SCAN+rVV10": {"on_each_member's_sign": {"agree": 2, "disagree": 0}, "on_each_pair's_order": {"agree": 1, "disagree": 0}, "mean_difference": 0.325, "mean_absolute_difference_as_percent_of_the_mean_size": 5.4, "mean_absolute_difference_in_changes_between_members_as_percent_of_their_mean_size": 18.1}, "rev-vdW-DF2 against r²SCAN+rVV10": {"on_each_member's_sign": {"agree": 2, "disagree": 0}, "on_each_pair's_order": {"agree": 1, "disagree": 0}, "mean_difference": 0.375, "mean_absolute_difference_as_percent_of_the_mean_size": 6.2, "mean_absolute_difference_in_changes_between_members_as_percent_of_their_mean_size": 1.1}, "RPBE against r²SCAN+rVV10": {"on_each_member's_sign": {"agree": 2, "disagree": 0}, "on_each_pair's_order": {"agree": 1, "disagree": 0}, "mean_difference": 1.04, "mean_absolute_difference_as_percent_of_the_mean_size": 17.2, "mean_absolute_difference_in_changes_between_members_as_percent_of_their_mean_size": 4.3}}}]}